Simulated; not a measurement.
{"formula": "Zr2O(PO4)2", "space_group": "C2/m", "property": "effective masses", "method": {"name": "r²SCAN without spin–orbit coupling or phonons, as the bare bands' conductivity masses, averaged over each edge's carriers at 300 K", "program": "The DFT code and BoltzTraP2 26.3.1", "known_error": "We have no test on bands as narrow as its holes', whose masses depend strongly on the functional, and whose real carriers often hop as small polarons, while in our tests the electrons' masses of 12 semiconductors were 8% off HSE06's."}, "notes": ["A carrier's mass is the harmonic mean over directions.", "The distance to the next band is the least at one k-point, among the states within 0.1 eV of the edge.", "Coordinates of k are in the reciprocal axes of the conventional cell.", "The remaining notes are on the crystal's structure and ground state.", "The gap in r²SCAN is typically 20 to 30% too narrow, by our tests."], "values": {"electron_mass_mₑ": 2.0, "electron_masses_by_direction_mₑ": {"at 3° from the normal to the bc plane": 1.2, "along b": 1.6, "at 3° from c": 25}, "electron_density_of_states_mass_mₑ": 4.0, "effective_density_of_conduction_states_at_300_K_per_cm3": 2e+20, "conduction_bottom_at": "near k = (1, 0.45, −0.5)", "distance_to_the_next_conduction_band_eV": 0.11, "hole_mass_mₑ": 4.3, "hole_masses_by_direction_mₑ": {"along b": 1.9, "at 13° from a": 8.7, "at 13° from the normal to the ab plane": 22}, "hole_density_of_states_mass_mₑ": 6.7, "effective_density_of_valence_states_at_300_K_per_cm3": 4.3e+20, "valence_top_at": "zone-boundary point k = (1, 0, 0)", "distance_to_the_next_valence_band_eV": 0.0}, "structure": {"cell": {"a": 13.786, "b": 6.624, "c": 10.148, "beta": 131.63}, "sites": [["Zr", "4i", 0.0569, 0, 0.4021], ["Zr", "4i", 0.3157, 0, 0.8643], ["P", "4i", 0.1702, 0, 0.0422], ["P", "4i", 0.4072, 0, 0.6648], ["O", "4i", 0.0341, 0, 0.8576], ["O", "4i", 0.1138, 0, 0.656], ["O", "4i", 0.2673, 0, 0.5972], ["O", "4i", 0.2727, 0, 0.0243], ["O", "4i", 0.4842, 0, 0.8661], ["O", "8j", 0.0701, 0.3116, 0.3953], ["O", "8j", 0.1851, 0.1892, 0.1409]], "relaxed_in": "r²SCAN", "starting_structure": "a calculated one from the Materials Project"}, "ground_state": {"method": "r²SCAN", "program": "dft", "energy_above_hull_meV_per_atom": 0, "magnetic_order": "none"}, "run_times": {"this_property": ["r²SCAN single point with band energies, 5 runs (26 atoms, 36 k-points): from 10 s (bands at 50 k-points) to 28 s (bands at 320 k-points) on 16 vCPUs (AMD EPYC), summing to 94 s.", "r²SCAN single point with band energies (26 atoms, 36 k-points, bands at 1 k-point): 8 s on 4 vCPUs (AMD EPYC).", "BoltzTraP2, band interpolation and Boltzmann transport (26 atoms, 10 bands, 558 irreducible k-points): 6 s on 4 vCPUs (AMD EPYC).", "Together these used 26 vCPU-minutes."]}}